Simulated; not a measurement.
{"formula": "Ag8Zn2Ga", "space_group": "C2/m", "property": "relaxed structure and formation energy", "method": {"name": "r²SCAN", "program": "dft", "known_error": "On alloys and other crystals with few anions or none in our tests, it missed measured formation enthalpies by 0.05 eV per atom and volumes by 1.5% on average. Its competing phases and elements may have used any of our builds. Put on one zero, their energies agreed within 0.13 meV per atom in nine of ten, but about one magnetic run in fifty ended in another state."}, "notes": ["A learned potential took the relaxation's first steps, and DFT finished it. No distortion of lower symmetry was looked for, except any that an order of spins or orbitals brings, so the crystal may be unstable against one.", "The hull is built from a list of measured and predicted phases of these elements, in the same method. Most of those were relaxed by a learned potential and then loosely by DFT, which in a few left the potential's cell as it was.", "In our tests the cohesive energies of 22 transition metals missed by 0.4 eV per atom on average, and a compound carries its elements' errors in proportion.", "The states at the Fermi level are averaged over about 0.1 eV.", "A label such as Ag1 counts that element's sites, in the structure's order.", "The formation energy is relative to fcc Ag, hcp Zn and α-Ga.", "Our list of phases has no other structure of this formula, so none was compared."], "values": {"formation_energy_eV_per_atom": -0.008, "energy_above_hull_meV_per_atom": 22, "cohesive_energy_eV_per_atom": 2.62, "band_gap_eV": 0.0, "states_at_fermi_level_per_eV_per_atom": 0.26, "unenhanced_sommerfeld_coefficient_mJ_per_K2_per_mol_of_atoms": 0.6, "density_g_per_cm3": 9.7, "volume_Å3_per_atom": 16.55, "magnetic_order": "none", "dimensions_of_bonding": 3, "is_polar": false, "nearest_neighbours_Å": {"Ag–Zn": 2.73, "Ag–Ga": 2.77}, "neighbours": {"Ag1": "3 Zn (2 at 2.76 and 1 at 2.84 Å), 1 Ga at 2.85 Å and 8 Ag at 2.85 to 3.00 Å [cuboctahedron]", "Ag2": "3 Zn (1 at 2.75 and 2 at 2.92 Å), 1 Ga at 2.77 Å and 8 Ag at 2.84 to 2.89 Å [cuboctahedron]", "Ag3": "3 Zn (1 at 2.73 and 2 at 2.80 Å), 7 Ag at 2.85 to 2.93 Å and 2 Ga at 2.93 Å [cuboctahedron]", "Ag4": "1 Zn at 2.75 Å, 9 Ag at 2.84 to 2.95 Å and 2 Ga at 2.90 Å [cuboctahedron]", "Zn": "10 Ag at 2.73 to 2.92 Å and 2 Zn at 3.02 Å [cuboctahedron]", "Ga": "12 Ag at 2.77 to 2.93 Å [cuboctahedron]"}, "shortest_distances_of_other_pairs_Å": {"Zn–Ga": 3.95}, "lowest_mixture_of_other_formulas": [{"formula": "Ag4ZnGa", "space_group": "Pnma", "share_of_atoms": 0.545, "formation_energy_eV_per_atom": -0.036, "structure_is_from": "Alexandria"}, {"formula": "Ag2Zn", "space_group": "P-62m", "share_of_atoms": 0.273, "formation_energy_eV_per_atom": -0.038, "structure_is_from": "Alexandria"}, {"formula": "Ag", "share_of_atoms": 0.182}], "energy_above_that_mixture_meV_per_atom": 22}, "structure": {"cell": {"a": 14.319, "b": 4.133, "c": 6.453, "beta": 107.52}, "sites": [["Ag", "4i", 0.097, 0, 0.4556], ["Ag", "4i", 0.18, 0, 0.9212], ["Ag", "4i", 0.3563, 0, 0.8005], ["Ag", "4i", 0.4542, 0, 0.2704], ["Zn", "4i", 0.2778, 0, 0.3585], ["Ga", "2a", 0, 0, 0]], "relaxed_in": "r²SCAN", "before_relaxation": {"source": "a calculated one from the Alexandria database", "space_group": "C2/m", "cell": {"a": 14.228, "b": 4.264, "c": 6.594, "beta": 109.29}, "sites": [["Ag", "4i", 0.0974, 0, 0.4552], ["Ag", "4i", 0.1795, 0, 0.9234], ["Ag", "4i", 0.3556, 0, 0.7999], ["Ag", "4i", 0.4543, 0, 0.2708], ["Zn", "4i", 0.2788, 0, 0.3579], ["Ga", "2a", 0, 0, 0]]}}, "notes_on_the_results": {"notes": ["The relaxed crystal is itself among the listed phases, one from Alexandria.", "No lower state came from starting with parallel spins."]}, "run_times": {"relaxation_and_ground_state": ["The learned potential PET-MAD, first guess at the structure, which DFT may not use (11 atoms): 12 s on 4 vCPUs (AMD EPYC).", "r²SCAN single point, 5 runs (11 atoms): from 7 s (72 k-points, spin-polarised) to 23 s (512 k-points) on 4 vCPUs, summing to 75 s.", "r²SCAN relaxation, 2 runs (11 atoms): 25 s (225 k-points, 6 steps) and 72 s (512 k-points, 5 steps) on 4 vCPUs.", "r²SCAN single point with band energies (11 atoms, 240 k-points, bands at 366 k-points): 31 s on 4 vCPUs (AMD EPYC 9R45).", "Together these used 14 vCPU-minutes."]}}